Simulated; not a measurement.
{"formula": "Cs3KCr2Br9", "space_group": "P-3m1", "property": "band gap", "method": {"name": "HSE06, without phonons or spin–orbit coupling", "program": "dft", "known_error": "In our tests on 44 magnetic insulators of 3d metals, HSE06 missed the measured gap, mostly an edge of absorption, by 0.7 eV on average, and was usually too wide."}, "notes": ["HSE06 can hold up moments and open a false gap in a compound that is really a metal, as many with one d electron or a mixed valence are.", "The remaining notes are on the crystal's structure and ground state.", "r²SCAN+U+rVV10 can choose the wrong magnetic order, or give one to a crystal that really has none."], "caution": "The crystal's structure or ground state is in some doubt; see the notes after the results.", "structure": {"cell": {"a": 7.672, "c": 9.673}, "sites": [["Cs", "1a", 0, 0, 0], ["Cs", "2d", "1/3", "2/3", 0.3332], ["K", "1b", 0, 0, 0.5], ["Cr", "2d", "1/3", "2/3", 0.845], ["Br", "3e", 0.5, 0, 0], ["Br", "6i", 0.1779, 0.8221, 0.6961]], "relaxed_in": "r²SCAN+U+rVV10 (U = 1 eV on Cr)", "starting_structure": "a calculated one from the Alexandria database"}, "values": {"band_gap_eV": 0.45, "gap_type": "direct", "valence_top_at": "L", "conduction_bottom_at": "L", "least_direct_gap_eV": 0.45, "sizes_of_the_largest_moments_within_atomic_spheres_μB": {"Cr": 3.27}}, "ground_state": {"method": "r²SCAN+U+rVV10", "program": "dft", "energy_above_hull_meV_per_atom": 45, "band_gap_eV": 0.24, "magnetic_order": "ferromagnetic", "kind_of_order_is_decided_in_this_method": false}, "notes_on_the_results": {"notes": ["Both edges belong to the majority spin.", "The remaining notes are on the crystal's structure and ground state.", "The magnetic order is undecided, since an order that lay near or below parallel spins in rougher runs has no final run on this structure.", "A distortion to a lower symmetry strains the crystal by up to 1.1% and shifts atoms by up to 0.04 Å, which is averaged out in the structure that is given."]}, "run_times": {"this_property": ["HSE06 single point with band energies, 3 runs (15 atoms, 18 k-points, spin-polarised): from 28 s (bands at 5 k-points) to 75 s (bands at 7 k-points) on 16 vCPUs, summing to 2.9 min.", "PBEsol+U single point, 2 runs (15 atoms, 9 k-points, spin-polarised): 10 to 14 s each on 4 vCPUs (Intel Xeon).", "PBEsol+U search for the lowest filling of the orbitals (15 atoms, 9 k-points, spin-polarised, light settings): 75 s on 4 vCPUs (Intel Xeon).", "Together these used 54 vCPU-minutes."]}}